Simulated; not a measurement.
{"formula": "CH6CdI3N3", "space_group": "P2_1/c", "property": "point defect", "of": {"defect": "I vacancy", "site": ["I", "4e", 0.1135, 0.1688, 0.9038]}, "method": {"name": "r²SCAN+rVV10 supercell at one k-point, searched from several starting structures in PBEsol, corrected for its size, and set against HSE06's band edges", "program": "VASP 6.6.1, with our DFT code for the band edges and the permittivity, and pydefect 0.10.1 for the correction", "known_error": "Seven anion vacancies' levels were 0.6 eV from measured ones on average; formation energies were 0.5 eV off for Schottky and Frenkel pairs, nearly all in halides, and a like calculation of neutral oxygen vacancies was 0.8 eV off."}, "notes": ["Only the nearest neighbours are listed, so longer bonds may be left out.", "The remaining notes are on the crystal's structure and ground state.", "Another structure of this formula may hold other molecules, as an isomer does, and then isn't a form of the same compound.", "The gap in r²SCAN+rVV10 is typically 20 to 30% too narrow, by our tests.", "With spin–orbit coupling a gap in r²SCAN+rVV10 is usually too narrow, so it needn't be nearer the real one than the gap without."], "caution": "Some of these results are doubtful; see the notes after them.", "values": {"stable_charges": null, "transition_levels": null, "formation_energy_with_fermi_level_at_valence_band_top_eV": null, "formation_energy_with_fermi_level_in_mid_gap_eV": null}, "structure": {"cell": {"a": 9.095, "b": 7.204, "c": 17.958, "beta": 120.44}, "sites": [["Cd", "4e", 0.0018, 0.0839, 0.2503], ["C", "4e", 0.3381, 0.7112, 0.5836], ["N", "4e", 0.1974, 0.7928, 0.5219], ["N", "4e", 0.3451, 0.6538, 0.6555], ["N", "4e", 0.4714, 0.687, 0.5732], ["H", "4e", 0.0892, 0.7863, 0.5246], ["H", "4e", 0.1856, 0.6832, 0.9636], ["H", "4e", 0.2446, 0.6716, 0.6641], ["H", "4e", 0.4694, 0.7625, 1.0202], ["H", "4e", 0.4154, 0.1462, 0.8766], ["H", "4e", 0.5439, 0.1082, 0.7942], ["I", "4e", 0.1135, 0.1688, 0.9038], ["I", "4e", 0.1845, 0.164, 0.6909], ["I", "4e", 0.3078, 0.667, 0.8462]], "relaxed_in": "r²SCAN+rVV10", "starting_structure": "a calculated one from the Alexandria database"}, "ground_state": {"method": "r²SCAN+rVV10", "program": "our DFT code", "energy_above_hull_meV_per_atom": 19, "magnetic_order": "none"}, "notes_on_the_results": {"notes": ["Charges from +1 to −1 were calculated, in a supercell of 112 atoms whose images lie 11.6 Å apart. There, at one mean-value k-point, away from Γ, VASP relaxed ten defect structures with PBEsol, and then, with r²SCAN+rVV10, the best at each charge that the defect held. A relaxation stops, often at its first step in the second functional, once it is predicted to gain under 4 meV more in the first or 8 meV in the second, and that gain is counted. One that runs out of steps may have up to 50 meV left. The size correction (after Kumagai and Oba) uses a static permittivity of 5.0 to 9.1 by axis. Of three sites it is on the one that is lowest at a charge of +1, by 0.04 and 0.05 eV in PBEsol. Its other charges were started only there, and on another site its levels may differ.", "The band edges are HSE06's, by our DFT code, 3.7 eV apart. Aligned by the mean electrostatic potential, HSE06's valence-band top lies 0.33 eV below r²SCAN+rVV10's, and its conduction-band bottom 0.29 eV above r²SCAN+rVV10's, whose gap is 3.04 eV with the supercell's settings. These values leave out spin–orbit coupling, which narrows the ground state's gap by 0.26 eV. Unless it is said below, a deep level stays put while those edges move, so its depth changes by that edge's shift.", "The defect's levels aren't settled, since at a charge of 0 a run didn't finish or didn't settle.", "The study goes on without counting those runs of the defect, so none of the numbers below is settled. As the Fermi level rises through the gap, the defect's charge goes from +1 to −1. (+1/−1) lies 2.49 eV above the valence-band top and 1.18 eV below the conduction-band bottom. It takes more than one electron at once (negative U), and there the charge 0 lies 0.32 eV higher. A missing state could only deepen the donor level.", "At a charge of +1, its 4 nearest H (at first 2.84 to 3.35 Å away) move by up to 0.2 Å outwards, and its 2 nearest Cd (at first 2.99 to 3.02 Å away) move about 0.45 Å outwards. At a charge of −1, one I atom nearby moves 1.1 Å away from the site, and then has 2 H at 2.59 to 2.79 Å and 1 Cd at 2.96 Å, while one other I atom moves 1.1 Å away from the site.", "Formation energy, not settled: 1.00 eV with the Fermi level in mid-gap (−0.84 eV at the valence-band top and 0.48 eV at the conduction-band bottom), with a chemical potential, counted from the element at 0 K, of −0.53 eV for I, in equilibrium with solid CdI₂ from the Materials Project, solid NH₄I from the Materials Project and solid Cd(NH₃)₂I₂ (structure by analogy). By these energies the crystal can't form from H₂, I₂ and N₂ at 1000 K and 1 bar (−0.71 eV for H, −1.06 eV for I and −1.03 eV for N), so, of the growths that its competing phases allow, the one that needs the least of those gases is taken, whether or not it is the best. Where the energy is below zero, the defect would form until it had moved the Fermi level. These energies put the crystal 15 meV per atom above its competing phases of other formulas, which is within the functional's error, so it is taken as level with them, which narrows the chemical potentials' range or fixes them.", "At a charge of −1 the defect can capture a hole from the valence-band top, which frees 2.17 eV. Its luminescence isn't settled, since its levels aren't, so these numbers are only for information. The atoms then move, by 19.5 amu^½ Å in mass-weighted distance, and give 0.87 eV to phonons, so the emission peaks at 1.30 eV. Of that relaxation, 0.17 eV is the correction for the cell's size, mostly for the ions' polarisation beyond it. The motion and its forces are only those within the cell. By the forces that set off that motion, the phonons' mean energy is 37 meV, and so the Huang–Rhys factor is 23. That makes the band 0.43 eV wide at half its height in the cold, and 0.54 eV at 300 K. The two states' parabolas cross 0.48 eV up, which is the classical barrier to capture without light. Any error in HSE06's gap passes into these energies. This capture is at the level (0/−1), 2.17 eV above the valence-band top and 1.50 eV below the conduction-band bottom. That isn't among the levels above, since the state at a charge of 0 misses being stable by 0.32 eV where it comes nearest. In that state, with one unpaired electron and 70% of the atoms' spin on one Cd and two I, its 4 nearest H (at first 2.84 to 3.35 Å away) move by up to 0.3 Å outwards and 0.1 Å inwards, and its 2 nearest Cd (at first 2.99 to 3.02 Å away) move by up to 0.2 Å outwards and 0.1 Å inwards.", "At a charge of 0 at least one starting structure didn't settle, or rearranged the whole cell, and is left out.", "The remaining notes are on the crystal's structure and ground state.", "The crystal's relaxation moved far from the starting structure.", "Another structure of this formula, one from the Materials Project in space group Cc, lies 5 meV per atom below the crystal.", "The ground state's band edges weren't searched for again with spin–orbit coupling, so its gap with that may be too wide."]}, "run_times": {"this_property": ["Our DFT code, r²SCAN single point, 2 runs (56 atoms): 21 s (12 k-points) and 32 s (48 k-points) on 16 vCPUs (Intel Xeon).", "Our DFT code, r²SCAN single point with band energies, 3 runs (56 atoms): from 21 s (24 k-points, bands at 4 k-points) to 48 s (12 k-points, bands at 45 k-points) on 16 vCPUs (Intel Xeon), summing to 95 s.", "Our DFT code, HSE06 single point with band energies (56 atoms, 4 k-points, bands at 1 k-point): 3.2 min on 32 vCPUs (Intel Xeon).", "Our DFT code, r²SCAN DFPT Γ-point phonons, permittivity and Born charges with their ground state (56 atoms, 12 k-points, further k-points of its own for the field's response): 9.7 min on 16 vCPUs (Intel Xeon).", "pydefect, finite-size charge corrections, 12 runs: 2 to 4 s each on 4 vCPUs (AMD EPYC), summing to 35 s.", "Its runs, timed or not, include those on the perfect crystal, and any on an element, but not those behind its hull of competing phases."]}}